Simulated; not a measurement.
{"formula": "RhGa2Al6", "space_group": "P-62m", "property": "Bader charges", "method": {"name": "r²SCAN, with Bader's analysis of the density", "program": "our DFT code", "known_error": "In our tests on over 100 crystals, our DFT code's and VASP's mean charges of an element differed by 0.01 e in the median, and by about 0.3 e at most, in perchlorates, where our DFT code's match a calculation with all the electrons."}, "notes": ["Sites are numbered by element in the order of the structure's list, and are given only where an element's atoms differ by 0.05 e or more.", "A Bader charge is not an oxidation state: in a salt it's usually smaller, and in an alloy it also counts how the atoms share the space.", "Our own script averages the atoms' charges, and gives any maximum of the density on a bond between two like atoms of a non-metal or metalloid to those atoms.", "Electrons between the atoms, as in an electride, count as an atom's unless the density has a maximum there."], "values": {"mean_charges_e": {"Rh": -4.31, "Ga": -1.87, "Al": 1.34}, "charges_of_unlike_sites_e": {"Al1": 1.09, "Al2": 1.6}, "mean_basin_volumes_Å3": {"Rh": 33.1, "Ga": 25.7, "Al": 10.2}}, "structure": {"cell": {"a": 6.909, "c": 3.533}, "sites": [["Rh", "1a", 0, 0, 0], ["Ga", "2d", "1/3", "2/3", 0.5], ["Al", "3f", 0.3729, 0, 0], ["Al", "3g", 0.7396, 0, 0.5]], "relaxed_in": "r²SCAN", "starting_structure": "a calculated one from the Alexandria database"}, "ground_state": {"method": "r²SCAN", "program": "our DFT code", "energy_above_hull_meV_per_atom": 54, "magnetic_order": "none"}, "run_times": {"this_property": ["Our DFT code, r²SCAN single point with Bader charges (9 atoms, 686 k-points): 30 s on 4 vCPUs (AMD EPYC)."]}}